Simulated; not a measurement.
{"formula": "Sr2MgPtO6", "space_group": "R-3", "property": "lattice thermal conductivity", "of": {"temperature_K": 300}, "method": {"name": "the phonons' Boltzmann equation with three-phonon, four-phonon and isotope scattering but none by electrons or spins, and wave-like tunnelling between branches, on forces from r²SCAN", "program": "The DFT code, phono3py 4.13 and FourPhonon 1.3, with our own scripts for the force constants", "known_error": "In our test on six metals, against the lattice's part in published calculations that have the electrons' scattering, three came within 15% and three were about 2 to 4 times too high, and four carbides and nitrides that we checked for their high values were 4 to 9 times too high."}, "notes": ["The crystal is taken as perfectly ordered, and any mixing of its elements on one kind of site, as in a solid solution, would usually lower the conductivity, and greatly if their masses differ widely.", "The conductivity is a mean over directions, for the perfect lattice as it is at 0 K, whether or not that survives to this temperature.", "The force constants were fitted to the forces in 142 randomly displaced supercells, without the long-range forces of Born charges, which need a gap.", "The forces are those of the ferromagnetic state that was calculated, at 0 K. Heat that the spins carry is left out, and so is their scattering of phonons. That scattering would lower the lattice's part, above all where the spins are disordered.", "In r²SCAN the crystal has no gap, or one of under 0.1 eV. Heat that electrons carry, which is most of a good metal's, is left out, and so is their scattering of phonons. In our test, InAs, InSb and black phosphorus, whose calculated gaps are under 0.1 eV, came within 13% of their measured conductivities. Cu, TiC and θ-TaN came within 15% of the lattice's part in published calculations that have that scattering, but W was 4 times as high. Al was about 2 to 3.5 times as high as published even without it. TiN, HfN, TaC and NbC, which were checked for their high values, were 4 to 9 times as high as published lattice parts.", "The strongest bonds set the cubic forces' share, which says little of a loosely held atom.", "The carriers' medians are weighted by the heat that each mode carries, and that of the free path needn't be the product of the other two. These medians follow whichever modes still carry the heat, so more scattering can raise them.", "Branches are counted from the lowest at each wavevector.", "The phonons' mesh has 1,215 wavevectors, and a listed mode's share of the heat is that of all its equivalent wavevectors together. The modes nearest Γ also stand for the longer waves that the mesh misses, so their shares, and those of the lowest frequencies, depend on the mesh. The four-phonon rates are sampled at random, so the lifetime and share of a mode that is scattered mostly that way can be far off.", "Tunnelling between branches is in the conductivity, and is left out of the shares of the heat and of the medians.", "The heat capacity and the diffusivity too are the vibrations' alone.", "The supercells' electrons are smeared by 0.2 eV, which weakens any anomaly that comes from the Fermi surface.", "Wavevectors q are in the reciprocal axes of the conventional cell.", "The values leave out spin–orbit coupling.", "The remaining notes are on the crystal's structure and ground state.", "Without a U, r²SCAN can turn an insulating oxide or halide with moments into a metal.", "The magnetic orders were compared without spin–orbit coupling, which is strong on Pt, and can change which is lowest.", "r²SCAN can give a metal moments that are too large, or that the real one lacks, and can choose the wrong order."], "caution": "The crystal's structure or ground state is in some doubt; see the notes after the results.", "values": {"conductivity_W_per_m_K": 1.9, "conductivity_by_axis_W_per_m_K": {"a": 1.8, "b": 1.8, "c": 2.1}, "isotopically_pure_conductivity_W_per_m_K": 1.9, "conductivity_in_100_nm_grains_W_per_m_K": 1.8, "conductivity_by_axis_within_one_100_nm_grain_W_per_m_K": {"a": 1.7, "b": 1.7, "c": 2.0}, "frequency_below_which_heat_is_carried_in_100_nm_grains_cm-1": {"50%": 86, "90%": 370}, "percent_of_heat_by_the_lowest_three_branches_in_100_nm_grains": 56, "lattice_thermal_diffusivity_mm2_per_s": 0.69, "isochoric_heat_capacity_MJ_per_m3_K": 2.71, "heat_carriers": {"median_free_path_nm": 3.1, "median_speed_km_per_s": 2.0, "median_lifetime_ps": 1.7, "percent_of_heat_capacity_that_carries_half_the_heat": 5.6}, "frequency_below_which_heat_is_carried_cm-1": {"50%": 84, "90%": 365}, "percent_of_heat_by_frequency_cm-1": {"0 to 100": 61, "100 to 200": 17, "200 to 300": 4, "300 to 400": 12, "400 to 500": 1, "500 to 600": 2, "over 600": 3}, "percent_of_heat_by_branch": {"1": 20, "2": 28, "3": 10, "4": 5, "5": 3, "6": 1, "7 to 30": 34}, "modes_that_carry_the_most_heat": [{"branch": 2, "at": "q = (1/9, 0, 0)", "equivalent_wavevectors": 6, "frequency_cm-1": 24, "speed_km_per_s": 3.4, "lifetime_ps": 5.0, "percent_of_heat": 1.3}, {"branch": 1, "at": "q = (0, 1/9, 1/5)", "equivalent_wavevectors": 6, "frequency_cm-1": 28, "speed_km_per_s": 3.1, "lifetime_ps": 6.6, "percent_of_heat": 1.2}, {"branch": 1, "at": "q = (1/9, 0, 0)", "equivalent_wavevectors": 6, "frequency_cm-1": 20, "speed_km_per_s": 3.2, "lifetime_ps": 4.5, "percent_of_heat": 1.1}, {"branch": 3, "at": "q = (1/9, 0, 1/5)", "equivalent_wavevectors": 6, "frequency_cm-1": 52, "speed_km_per_s": 5.3, "lifetime_ps": 2.0, "percent_of_heat": 1.0}, {"branch": 2, "at": "q = (0, 1/9, 2/5)", "equivalent_wavevectors": 6, "frequency_cm-1": 40, "speed_km_per_s": 3.0, "lifetime_ps": 7.2, "percent_of_heat": 0.9}, {"branch": 2, "at": "q = (1/9, 0, 2/5)", "equivalent_wavevectors": 6, "frequency_cm-1": 39, "speed_km_per_s": 3.1, "lifetime_ps": 6.7, "percent_of_heat": 0.9}, {"branch": 2, "at": "q = (1/9, 0, 1/5)", "equivalent_wavevectors": 6, "frequency_cm-1": 27, "speed_km_per_s": 3.1, "lifetime_ps": 4.6, "percent_of_heat": 0.8}, {"branch": 3, "at": "q = (0, 0, 1/5)", "equivalent_wavevectors": 2, "frequency_cm-1": 29, "speed_km_per_s": 5.7, "lifetime_ps": 4.7, "percent_of_heat": 0.7}], "heat_capacity_weighted_anharmonic_linewidth_percent_of_frequency": 3.5, "cubic_forces_at_classical_thermal_displacements_percent_of_harmonic": 16, "four_phonon_percent_of_heat_carrying_phonons_scattering": 24, "tunnelling_percent_of_conductivity": 18}, "structure": {"cell": {"a": 5.608, "c": 13.559}, "sites": [["Sr", "6c", 0, 0, 0.25], ["Mg", "3a", 0, 0, 0], ["Pt", "3b", 0, 0, 0.5], ["O", "18f", 0.0088, 0.4626, 0.2485]], "relaxed_in": "r²SCAN", "starting_structure": "a calculated one from the Open Quantum Materials Database"}, "ground_state": {"method": "r²SCAN", "program": "dft", "energy_above_hull_meV_per_atom": 0, "magnetic_order": "ferromagnetic", "kind_of_order_is_decided_in_this_method": false}, "notes_on_the_results": {"notes": ["The conductivity would be 36% higher without four-phonon scattering, and 3% lower in the relaxation-time approximation.", "Our own correction for the longest sound waves, which phono3py's mesh samples poorly, gives 3% of the conductivity.", "The grains' walls are taken to scatter every phonon. The conductivity in grains includes 0.34 W/(m K) of tunnelling, which was calculated again with the walls' scattering added to the modes' widths. The values by axis within one grain include tunnelling.", "Tunnelling isn't calculated again for the mean values without four-phonon scattering and with one isotope of each element, but is held at 0.34 W/(m K).", "By the fitted force constants, the lowest optical mode at Γ is 47 cm⁻¹, with 94% of its kinetic energy on O; and the lowest mode of the waves that double the cell, at q = (0, 1/2, 1), is 50 cm⁻¹, with 60% of its kinetic energy on O and 40% on Sr. A mode can be low because its atoms are heavy, so these shares needn't show which atom is held most loosely. But a separate calculation by frozen waves gave 36 cm⁻¹ for the lowest optical mode at Γ. So at least one of the two calculations is off there, and the conductivity may be too.", "A separate calculation of its harmonic spectrum, by frozen waves, found no imaginary mode at its own wavevectors.", "The remaining notes are on the crystal's structure and ground state.", "The magnetic order is undecided, since the lowest states are too close to rank with confidence.", "By the formula's charges, its Pt has four 5d electrons, and in an octahedron spin–orbit coupling usually leaves such an ion with no moment (J = 0). So the real crystal may well have no moments on Pt, and no order of them. In our tests K₂OsBr₆ and Ba₂YIrO₆ kept their moments even with the coupling, though both are really non-magnetic (Warzanowski et al., doi:10.1103/PhysRevB.108.125120, 2023; and Hammerath et al., arXiv:1707.06027, 2017)."]}, "run_times": {"this_property": ["Drawing of randomly displaced supercells: 1 s on 4 vCPUs (AMD EPYC).", "r²SCAN single point, 146 runs (spin-polarised): from 19 s (30 atoms, 50 k-points) to 2.0 min (50 atoms, 98 k-points) on 16 vCPUs, summing to 1.7 h.", "phono3py and FourPhonon, phonon Boltzmann transport with three-phonon scattering and randomly sampled four-phonon processes, after a fit of force constants to given forces (10 atoms, 1,215 three-phonon q-points): 6.1 min on 16 vCPUs (AMD EPYC).", "Together these used 29 vCPU-hours."]}}